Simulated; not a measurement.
{"formula": "Zr2V3Ru", "space_group": "P6_3/mmc", "property": "shifts of the vibrations at Γ with pressure", "method": {"name": "harmonic modes at Γ, from force constants by displacements in r²SCAN, in cells with 2% less and more volume, with the shape and atoms relaxed, in the same magnetic order", "program": "The DFT code, with our own scripts for the modes and their slopes", "known_error": "In our only test on a metal, Sb, the slope was nearly twice the measured one, while in 14 insulators without moments, half of 62 measured slopes, all under 10 cm⁻¹ per GPa, were met within 0.4."}, "notes": ["Those differ slightly, which adds to the error of any difference between the runs, and can by itself fail a check.", "A Grüneisen parameter is −d ln ν/d ln V, and a slope is that times the frequency over the bulk modulus, both at zero pressure and 0 K.", "In our tests, two codes' Grüneisen parameters differed by up to 0.15 for lines above 170 cm⁻¹, and mostly by up to 0.4 for those from 90 to 150, and none under 90 was compared. For a line near 90 cm⁻¹ that pressure softens fast, they were −5.9 and −4.4.", "In our tests on 20 non-magnetic metals in r²SCAN, 1.5 times the k-points along each axis changed the highest line's Grüneisen parameter by 3% or less in 18, and by 10 and 14% in the other two.", "The magnetic order lowers the symmetry, and so splits some lines. Their means are given.", "The k-points can move a metal's low modes far: in our tests a denser mesh raised one by half in one metal, and made a large imaginary one real in another.", "The remaining notes are on the crystal's structure and ground state.", "A real form can lie above another if it is made at high pressure or temperature. DFT can also misrank two forms, as r²SCAN puts rutile above anatase, and hcp Co above bcc."], "caution": "Some of these results are doubtful; see the notes after them.", "values": {"highest_mode_slope_cm-1_per_GPa": 3.3, "highest_mode_gruneisen_parameter": 1.65, "least_gruneisen_parameter_of_modes_from_50_cm-1": null, "modes": [{"frequency_cm-1": 108, "symmetry": "E2u", "allowed_in": "neither Raman nor infrared", "gruneisen_parameter": 1.7, "slope_cm-1_per_GPa": 1.1, "kinetic_energy_and_motion": "Zr 71%, Ru 25%"}, {"frequency_cm-1": 135, "symmetry": "E2g", "allowed_in": "Raman", "gruneisen_parameter": 0.5, "slope_cm-1_per_GPa": 0.4, "kinetic_energy_and_motion": "V 85%"}, {"frequency_cm-1": 164, "symmetry": "A2u", "allowed_in": "infrared", "gruneisen_parameter": 1.5, "slope_cm-1_per_GPa": 1.5, "kinetic_energy_and_motion": "Ru 59%, Zr 41%"}, {"frequency_cm-1": 172, "symmetry": "E1g", "allowed_in": "Raman", "gruneisen_parameter": 0.79, "slope_cm-1_per_GPa": 0.8, "kinetic_energy_and_motion": "V 94%"}, {"frequency_cm-1": 175, "symmetry": "E2u", "allowed_in": "neither Raman nor infrared", "gruneisen_parameter": 0.69, "slope_cm-1_per_GPa": 0.8, "kinetic_energy_and_motion": "Ru 59%, V 31%"}, {"frequency_cm-1": 175, "symmetry": "B1g", "allowed_in": "neither Raman nor infrared", "gruneisen_parameter": 1.34, "slope_cm-1_per_GPa": 1.5, "kinetic_energy_and_motion": "Zr 99%"}, {"frequency_cm-1": 181, "symmetry": "B2u", "allowed_in": "neither Raman nor infrared", "gruneisen_parameter": 2.86, "slope_cm-1_per_GPa": 3.2, "kinetic_energy_and_motion": "Ru 70%, Zr 27%"}, {"frequency_cm-1": 182, "symmetry": "E1u", "allowed_in": "infrared", "gruneisen_parameter": 1.7, "slope_cm-1_per_GPa": 1.9, "kinetic_energy_and_motion": "Zr 53%, Ru 26%, V 21%"}, {"frequency_cm-1": 187, "symmetry": "B2u", "allowed_in": "neither Raman nor infrared", "gruneisen_parameter": 1.55, "slope_cm-1_per_GPa": 1.8, "kinetic_energy_and_motion": "Zr 73%, Ru 23%"}, {"frequency_cm-1": 196, "symmetry": "E2g", "allowed_in": "Raman", "gruneisen_parameter": null, "slope_cm-1_per_GPa": null, "kinetic_energy_and_motion": "Zr 72%, V 28%"}, {"frequency_cm-1": 202, "symmetry": "A1g", "allowed_in": "Raman", "gruneisen_parameter": 1.68, "slope_cm-1_per_GPa": 2.1, "kinetic_energy_and_motion": "Zr 100%"}, {"frequency_cm-1": 205, "symmetry": "E1g", "allowed_in": "Raman", "gruneisen_parameter": 1.52, "slope_cm-1_per_GPa": 1.9, "kinetic_energy_and_motion": "Zr 94%"}, {"frequency_cm-1": 208, "symmetry": "E1u", "allowed_in": "infrared", "gruneisen_parameter": 1.08, "slope_cm-1_per_GPa": 1.4, "kinetic_energy_and_motion": "V 64%, Ru 32%"}, {"frequency_cm-1": 215, "symmetry": "B1g", "allowed_in": "neither Raman nor infrared", "gruneisen_parameter": 1.22, "slope_cm-1_per_GPa": 1.6, "kinetic_energy_and_motion": "V 99%"}, {"frequency_cm-1": 218, "symmetry": "B1u", "allowed_in": "neither Raman nor infrared", "gruneisen_parameter": 0.52, "slope_cm-1_per_GPa": 0.7, "kinetic_energy_and_motion": "V 100%"}, {"frequency_cm-1": 219, "symmetry": "A2g", "allowed_in": "neither Raman nor infrared", "gruneisen_parameter": 0.42, "slope_cm-1_per_GPa": 0.6, "kinetic_energy_and_motion": "V 100%"}, {"frequency_cm-1": 229, "symmetry": "A2u", "allowed_in": "infrared", "gruneisen_parameter": 2.28, "slope_cm-1_per_GPa": 3.2, "kinetic_energy_and_motion": "V 64%, Ru 18%, Zr 17%"}, {"frequency_cm-1": 229, "symmetry": "E2u", "allowed_in": "neither Raman nor infrared", "gruneisen_parameter": 1.7, "slope_cm-1_per_GPa": 2.4, "kinetic_energy_and_motion": "V 64%, Zr 19%, Ru 16%"}, {"frequency_cm-1": 234, "symmetry": "E1u", "allowed_in": "infrared", "gruneisen_parameter": 1.71, "slope_cm-1_per_GPa": 2.5, "kinetic_energy_and_motion": "V 80%, Ru 19%"}, {"frequency_cm-1": 235, "symmetry": "E2g", "allowed_in": "Raman", "gruneisen_parameter": 1.74, "slope_cm-1_per_GPa": 2.5, "kinetic_energy_and_motion": "V 87%"}, {"frequency_cm-1": 308, "symmetry": "A1g", "allowed_in": "Raman", "gruneisen_parameter": 1.8, "slope_cm-1_per_GPa": 3.5, "kinetic_energy_and_motion": "V 100%"}, {"frequency_cm-1": 322, "symmetry": "B2u", "allowed_in": "neither Raman nor infrared", "gruneisen_parameter": 1.65, "slope_cm-1_per_GPa": 3.3, "kinetic_energy_and_motion": "V 93%"}], "bulk_modulus_GPa": 161, "percent_change_of_axes_for_1_percent_of_volume": {"a": 0.37, "c": 0.26}}, "structure": {"cell": {"a": 5.286, "c": 8.177}, "sites": [["Zr", "4f", "1/3", "2/3", 0.0597], ["V", "6h", 0.8314, 0.6628, 0.25], ["Ru", "2a", 0, 0, 0]], "relaxed_in": "r²SCAN", "starting_structure": "a calculated one from the Materials Project"}, "ground_state": {"method": "r²SCAN", "program": "dft", "energy_above_hull_meV_per_atom": 11, "magnetic_order": "antiferromagnetic", "kind_of_order_is_decided_in_this_method": false}, "notes_on_the_results": {"notes": ["The moments nearly vanish within this range of volume, which may be part of what moves the lines.", "The line at 196 cm⁻¹ moves too unevenly on the two sides to have a single slope. Squeezing and stretching give Grüneisen parameters of 2.04 and 0.34. Any other figure for such a line is the mean of the two sides', and counts as no value.", "If it's really a metal, free electrons largely hide the infrared lines.", "A separate calculation of its harmonic spectrum, by frozen waves, found no imaginary mode at its own wavevectors.", "The remaining notes are on the crystal's structure and ground state.", "The crystal lies 11 meV per atom above another structure of this formula, one built by analogy with a form of Zr₂V₃Fe, in space group R-3m.", "The magnetic order is undecided, since the lowest states are too close to rank with confidence. DFT often gives a metal weak moments that the real one lacks, so this one's may not be real."]}, "run_times": {"this_property": ["r²SCAN relaxation in a fixed cell, 9 runs (12 atoms, 500 k-points, spin-polarised): from 45 s (2 steps) to 2.9 min (3 steps) on 16 vCPUs (AMD EPYC), summing to 16 min.", "r²SCAN relaxation in a fixed cell (12 atoms, 500 k-points, spin-polarised, 4 steps): 4.1 min on 16 vCPUs (AMD EPYC).", "r²SCAN finite-difference Γ-point phonons with their ground state, 3 runs (12 atoms, 500 k-points): from 6.8 min to 91 min (spin-polarised) on 16 vCPUs (AMD EPYC), summing to 3.0 h.", "Together these used 54 vCPU-hours."]}}